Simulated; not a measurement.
{"formula": "Ag2SbAsTe4", "space_group": "P2/m", "property": "relaxed structure and formation energy", "method": {"name": "r²SCAN+rVV10", "program": "dft"}, "notes": ["A learned potential took the relaxation's first steps, and DFT finished it. No distortion of lower symmetry was looked for, except any that an order of spins or orbitals brings, so the crystal may be unstable against one.", "The values with spin–orbit coupling rest on a further run, with no atom moved. All the others leave it out.", "The hull is built from a list of measured and predicted phases of these elements, in the same method. Most of those were relaxed by a learned potential and then loosely by DFT, which in a few left the potential's cell as it was.", "In our tests the cohesive energies of 22 transition metals missed by 0.4 eV per atom on average, and a compound carries its elements' errors in proportion.", "The states at the Fermi level are averaged over about 0.1 eV.", "A label such as Ag1 counts that element's sites, in the structure's order.", "Our list of phases has no other structure of this formula, so none was compared."], "structure": {"cell": {"a": 7.266, "b": 4.238, "c": 7.316, "beta": 109.84}, "sites": [["Ag", "1a", 0, 0, 0], ["Ag", "1f", 0, 0.5, 0.5], ["Sb", "1e", 0.5, 0.5, 0], ["As", "1g", 0.5, 0, 0.5], ["Te", "2m", 0.2431, 0, 0.7387], ["Te", "2n", 0.2493, 0.5, 0.2582]], "relaxed_in": "r²SCAN+rVV10", "before_relaxation": {"source": "a calculated one from the Alexandria database", "space_group": "P2/m", "cell": {"a": 7.352, "b": 4.262, "c": 7.398, "beta": 109.44}, "sites": [["Ag", "1a", 0, 0, 0], ["Ag", "1f", 0, 0.5, 0.5], ["Sb", "1e", 0.5, 0.5, 0], ["As", "1g", 0.5, 0, 0.5], ["Te", "2m", 0.2431, 0, 0.7382], ["Te", "2n", 0.2511, 0.5, 0.2598]]}}, "values": {"formation_energy_eV_per_atom": -0.045, "energy_above_hull_meV_per_atom": 29, "cohesive_energy_eV_per_atom": 2.82, "band_gap_eV": 0.0, "states_at_fermi_level_per_eV_per_atom": 0.27, "unenhanced_sommerfeld_coefficient_mJ_per_K2_per_mol_of_atoms": 0.64, "density_g_per_cm3": 7.23, "volume_Å3_per_atom": 26.49, "magnetic_order": "none", "formation_energy_with_spin_orbit_eV_per_atom": -0.038, "band_gap_with_spin_orbit_eV": 0.0, "states_at_fermi_level_with_spin_orbit_per_eV_per_atom": 0.27, "dimensions_of_bonding": 3, "is_polar": false, "nearest_neighbours_Å": {"Ag–Te": 2.93, "As–Te": 2.96, "Sb–Te": 3.03}, "neighbours": {"Ag1": "6 Te (4 at 3.00 and 2 at 3.01 Å) [AgTe₆ octahedron]", "Ag2": "6 Te at 2.93 Å [AgTe₆ octahedron]", "Sb": "6 Te (4 at 3.03 and 2 at 3.04 Å) [SbTe₆ octahedron]", "As": "6 Te at 2.96 Å", "Te1": "3 Ag (2 at 2.93 and 1 at 3.01 Å), 1 As at 2.96 Å and 2 Sb at 3.03 Å", "Te2": "3 Ag (1 at 2.93 and 2 at 3.00 Å), 2 As at 2.96 Å and 1 Sb at 3.04 Å"}, "lowest_mixture_of_other_formulas": [{"formula": "AgSb6Te10", "space_group": "R-3m", "share_of_atoms": 0.354, "formation_energy_eV_per_atom": -0.124, "structure_is_by_analogy": true}, {"formula": "Ag2Te", "space_group": "P2_1/c", "share_of_atoms": 0.344, "formation_energy_eV_per_atom": -0.081, "structure_is_from": "the Materials Project"}, {"formula": "As2Te3", "space_group": "C2/m", "share_of_atoms": 0.295, "formation_energy_eV_per_atom": -0.007, "structure_is_from": "the Materials Project"}, {"formula": "As", "share_of_atoms": 0.007}], "energy_above_that_mixture_meV_per_atom": 29}, "notes_on_the_results": {"notes": ["The formation energy is relative to fcc Ag, rhombohedral Sb, grey As and trigonal Te.", "No lower state came from starting with parallel spins.", "Its electrons could fill whole bands, but these overlap the next by at least 0.77 eV."], "on_the_method": {"known_error": "On compounds with a large volume per atom in our tests, it missed measured formation enthalpies by 0.06 eV per atom and volumes by 1.7% on average. Its competing phases and elements may have used any of our builds. Put on one zero, their energies agreed within 0.13 meV per atom in nine of ten, but about one magnetic run in fifty ended in another state."}}, "run_times": {"relaxation_and_ground_state": ["The learned potential PET-MAD, first guess at the structure, which DFT may not use (8 atoms): 16 s on 4 vCPUs (AMD EPYC).", "r²SCAN+rVV10 single point, 2 runs (8 atoms): 13 s (144 k-points, light settings) and 17 s (48 k-points, spin-polarised) on 4 vCPUs.", "r²SCAN+rVV10 single point, 3 runs (8 atoms): from 7 s (144 k-points, spin-polarised, light settings) to 14 s (420 k-points) on 16 vCPUs (AMD EPYC), summing to 29 s.", "r²SCAN+rVV10 relaxation (8 atoms, 168 k-points, 6 steps): 13 s on 16 vCPUs (AMD EPYC).", "r²SCAN+rVV10 single point with band energies (8 atoms, 224 k-points, bands at 299 k-points): 13 s on 16 vCPUs (AMD EPYC).", "r²SCAN+rVV10 single point with density of states (8 atoms, 96 k-points, 768-point k-mesh for the density of states): 11 s on 16 vCPUs (AMD EPYC).", "r²SCAN+rVV10+SOC single point with density of states (8 atoms, 96 k-points, 768-point k-mesh for the density of states): 34 s on 16 vCPUs (AMD EPYC).", "Together these used 30 vCPU-minutes."]}}